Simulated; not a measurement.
{"formula": "AsI3", "space_group": "R-3", "property": "the gap and the moments in a hybrid functional", "method": {"name": "a hybrid functional, starting from the crystal as relaxed in r²SCAN+rVV10", "program": "dft", "settings": {"hybrid": "r2SCANh"}, "run_in": "r²SCANh", "as_run": ["The DFT code calculated the crystal as relaxed in r²SCAN+rVV10, with no atom moved, in r²SCANh, which has 10% exact exchange at every range, with the rest of exchange and correlation from r²SCAN."], "in_general": "Bands and any moments are made self-consistent in the hybrid from the ground state's magnetic order, with atoms held and without spin–orbit coupling. The less a crystal screens, the more exact exchange it needs. In our tests against 125 nonmagnetic solids' measured gaps, HSE06 was mostly nearer where PBE0 gave under 5 eV, which averaged 0.5 too wide. PBE0 was nearer above. Beyond 6.5 eV both fell short. The DFT code gives the levels and the moments, and our own scripts find the band edges among them.", "caveats": ["Spin–orbit coupling, which is left out, may narrow this gap. In our tests on 207 iodides, pooled over methods from PBE and r²SCAN to hybrids and G₀W₀, it took 0.2 eV off the gap in the median, and up to 0.5."]}, "notes": ["The DFT code calculated the crystal as relaxed in r²SCAN+rVV10, with no atom moved, in r²SCANh, which has 10% exact exchange at every range, with the rest of exchange and correlation from r²SCAN."], "values": {"band_gap_by_r²SCANh_in_eV": 2.84}, "structure": {"cell": {"a": 7.156, "c": 20.419}, "sites": [["As", "6c", 0, 0, 0.1824], ["I", "18f", 0.0055, 0.3251, 0.7495]], "relaxed_in": "r²SCAN+rVV10", "starting_structure": "a measured one from the Crystallography Open Database"}, "notes_on_the_results": {"notes": ["Band gap (r²SCANh): 2.84 eV, indirect, from a point near k = (0.19, −0.11, 0.67) to a point near k = (0.24, −0.1, 0.24). At their nearest, the two edges' k-points lie 0.14 Å⁻¹ apart. The least direct gap is 2.90 eV, at a point near k = (0.26, −0.11, 0.33). Spin–orbit coupling, which is left out, may narrow this gap. In our tests on 207 iodides, pooled over methods from PBE and r²SCAN to hybrids and G₀W₀, it took 0.2 eV off the gap in the median, and up to 0.5. r²SCAN+rVV10's own gap is 2.33 eV, and its least direct gap is 2.38 eV. Here k is in the reciprocal axes of the conventional cell."]}, "run_times": {"this_calculation": ["r²SCANh single point with band energies (8 atoms, 50 k-points, bands at 5 k-points): 59 s on 16 vCPUs (AMD EPYC)."]}}